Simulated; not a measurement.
{"formula": "IrGaAl", "space_group": "Pnma", "property": "orbital make-up of the electronic states", "method": {"name": "r²SCAN, with Löwdin's projections of the states", "program": "our DFT code", "known_error": "In our tests on 61 crystals, our DFT code and VASP agreed within 0.05 eV on a centre and 1 point on a share nine times in ten, but another choice of orbitals often changes a share by 10 to 60% of itself, and typically moves a centre by 0.1 eV, or by 0.3 for an early metal's d and 0.7 for a metal's p."}, "notes": ["Our DFT code projects the states on free atoms' orbitals, made orthogonal by Löwdin's method, and our own script averages over energy, so counts and shares are approximate.", "A shell's centre is the mean energy of the middle 80% of its filled states, over all its element's atoms, and its marks are the means around their 10% and 90% points. Its count includes its share of the bonds, so a formally empty shell has one too.", "Energies are from the Fermi level, and states are counted down to −12 eV, or −17 for Ga 4s, Ga 4p and Al 3p. A shell may have gaps between its marks, so its centre is a mean and needn't be a level. Weight in a distant band can pull a mark far out, and the centre too.", "Densities of states are of both spins, and are converged to about 5%, except beside narrow peaks and in dips. Those at the Fermi level are averaged over about 0.1 eV, so beside a steep edge they take in its tail.", "The rest of the states lies in shells that aren't named, such as most elements' outer s, or in no orbital, as between the atoms. Most metals' empty p shells aren't projected on, so their neighbours' counts and shares take in part of that weight.", "These states are calculated without spin–orbit coupling, which would split Ir 5d."], "structure": {"cell": {"a": 5.679, "b": 3.805, "c": 8.229}, "sites": [["Ir", "4c", 0.2469, 0.25, 0.1702], ["Ga", "4c", 0.3486, 0.25, 0.4683], ["Al", "4c", 0.4439, 0.25, 0.8552]], "relaxed_in": "r²SCAN", "starting_structure": "a calculated one from the Alexandria database"}, "values": {"filled_shells": {"Ir 5d": {"electrons_per_atom": 8.1, "centre_eV": -3.27, "lower_mark_eV": -5.6, "upper_mark_eV": -1.5}, "Ga 4s": {"electrons_per_atom": 1.0, "centre_eV": -7.6, "lower_mark_eV": -10.8, "upper_mark_eV": -2.7}, "Ga 4p": {"electrons_per_atom": 2.2, "centre_eV": -4.65, "lower_mark_eV": -8.9, "upper_mark_eV": -1.1}, "Al 3p": {"electrons_per_atom": 2.0, "centre_eV": -4.41, "lower_mark_eV": -9.3, "upper_mark_eV": -1.0}}, "states_at_the_fermi_level_per_eV_per_atom": 0.16, "mean_states_per_eV_per_atom_in_ranges_from_the_fermi_level": {"−1.5 to 0 eV": 0.36, "−0.3 to 0 eV": 0.17, "0 to 0.3 eV": 0.17, "0 to 1.5 eV": 0.22}, "shares_at_the_fermi_level_percent": {"Ir 5d": 43, "Al 3p": 23, "Ga 4p": 21, "Ga 4s": 4, "the rest": 10}, "states_at_the_fermi_level_per_eV_per_atom_of_its_element": {"Ir 5d": 0.21, "Ga 4s": 0.017, "Ga 4p": 0.1, "Al 3p": 0.11}}, "ground_state": {"method": "r²SCAN", "program": "our DFT code", "energy_above_hull_meV_per_atom": 38, "magnetic_order": "none"}, "notes_on_the_results": {"notes": ["Within 1.5 eV of the Fermi level the density of states, per eV and atom and averaged over about 0.1 eV, is highest (0.70) at the lower end of that range. Within 1.5 eV of the Fermi level it is lowest (0.16) at the Fermi level."]}, "run_times": {"this_property": ["Our DFT code, r²SCAN single point with density of states (12 atoms, 270 k-points, 1,632-point k-mesh for the density of states): 29 s on 16 vCPUs (AMD EPYC)."]}}